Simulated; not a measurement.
{"property": "how strain changes a hop's barrier", "host": "zinc-blende GaAs", "formula": "GaAs", "defect": "Sn on a site of Ga paired with a vacancy of Ga", "symbol": "Sn_Ga–v_Ga", "method": "Plane-wave PAW DFT, in a supercell of 256 sites with one k-point away from Γ, Gaussian smearing of 0.01 eV and no symmetry, at 0 K and without vibrations, dispersion or spin–orbit coupling. The starts are the lowest form and the highest saddle of the lowest path for long-range travel that a search with elastic bands had found in r²SCAN, without strain and with an older build. That path keeps the vacancy within 5.6 Å of the guest. r²SCAN relaxed the atoms to 0.005 eV/Å without strain, and to 0.01 at each strain of the series. The saddle, to twice those forces, came from a minimum-mode search that tested its curvature and order once but not its ends, and was mostly followed by relaxations across that mode and our own Newton steps along it. HSE06 and PBEsol each moved the atoms again, without strain. Each method has its own lattice and elastic constants, and its cutoff's middle is 450 eV in r²SCAN, 390 eV in HSE06 and 390 eV in PBEsol. Each relaxed cell was searched for lower electronic states. A strained one starts from the unstrained structure and magnetic order, so another form may come lower under strain. Dipoles come from the stress less the perfect supercell's, averaged over the defect's own symmetry. Charged formation energies have Kumagai and Oba's correction, with r²SCAN's static permittivity and its slope in the strain. Their dipoles take the band edge's own slope, in place of the program's estimated offset. A barrier is a plain difference of energies.", "known_error": "This kind missed its check against measurements. The main methods missed five measured migration volumes, all small, by 93% of their mean size on average. Only one was in a host with a gap, germanium, where r²SCAN has the right sign but over twice the size. No saddle's anisotropy was checked. A migration volume can depend on the supercell's size, mostly in oxides and Ge. In r²SCAN a larger supercell changed 13 of 77 migration volumes by over 10% and 0.5 Å³, with a median of 19% among those. Ten of them were among the 32 in oxides, and two among the five in Ge.", "definitions": "Strain and stress are positive in tension. The conventional cell's a lies along x and its b in the plane of x and y, and tensors are listed as xx, yy, zz, yz, xz and xy. The elastic dipole is minus the formation energy's slope in the strain, with the atoms' chemical potentials fixed. The relaxation volume is that energy's slope in the pressure, where 1 Å³ is 6.24 meV/GPa. It's the crystal's change of volume at a fixed number of sites. An atom's listed neighbours are only its nearest, and may leave out bonds that are over about a tenth longer. So these volumes and the series leave out the new site that a vacancy's atom may take elsewhere, which its formation volume and enthalpy would include. A charged defect's values depend on where its electrons go, and have the Fermi level tied to the valence band's top unless they name the conduction band. Where a strain splits either edge, dipoles and slopes take its mean. The barrier is the saddle's energy over the lowest form's, which needn't lie beside it, and leaves out the defect's formation. The migration dipole is the saddle's less the mean over the lowest form's orientations, and a positive migration volume means that pressure raises the barrier. Under biaxial strain the crystal is a film on the named plane with a free face, and under uniaxial stress a bar along the named direction with free sides, both by linear elasticity. Slopes are for the printed orientation under each equivalent plane or direction. The series takes at each sign the one that lowers the energy most, as if the defect could turn, and does so for the form and the saddle separately, so it gives the easiest copy of this hop, which needn't be enough for long-range travel. The barrier's slopes hold only while a strain splits the lowest form's orientations by less than kT.", "notes": ["Another saddle on the path lay within 0.15 eV of this one, and could become the highest under strain.", "This charge needn't be the stable one at a given Fermi level."], "host_crystal": {"space_group": "F-43m", "a_b_c_Å": {"r²SCAN": [5.668, 5.668, 5.668], "HSE06": [5.684, 5.684, 5.684], "PBEsol": [5.659, 5.659, 5.659]}, "volume_per_atom_Å3": {"r²SCAN": 22.76, "HSE06": 22.95, "PBEsol": 22.66}, "bulk_modulus_GPa": {"r²SCAN": 72, "HSE06": 72, "PBEsol": 69}, "elastic_constants_in_r²SCAN_GPa": {"C11": 117, "C12": 50, "C44": 60}, "band_gap_eV": {"r²SCAN": 0.96, "HSE06": 1.28, "PBEsol": 0.43}, "gap_under_pressure_meV_per_GPa": {"r²SCAN": 110.7, "HSE06": 117.0, "PBEsol": 107.0}}, "lowest_form": {"charge": -2, "net_spin_μB": 0, "structure_in_r²SCAN": {"point_group_within_0.04_Å": "m", "in_words": "One Sn has 4 As at 2.58 to 2.63 Å, and lies on a site of Ga, which in the perfect crystal has 4 neighbours at a mean 2.45 Å. A site of Ga, which in the perfect crystal has 4 neighbours at a mean 2.45 Å, is empty, with 4 As at 2.10 to 2.20 Å from its middle. The host's other largest moves are As by 0.38 Å.", "nearest_atoms_Å": ["Sn 1.38 -1.38 0.04", "As -0.22 0.22 1.29", "As -2.64 0.12 -1.30", "As -0.12 2.64 -1.30", "As -2.64 2.64 1.24", "As 2.91 0.05 -1.53", "As -0.05 -2.91 -1.53", "As 2.94 -2.94 1.45"]}, "Bader_charges_and_volumes_in_r²SCAN": "Sn +0.80 e and 24.2 Å³; the perfect host's As -0.77 e and 28.9 Å³; the perfect host's Ga +0.77 e and 16.6 Å³", "elastic_dipole_eV": {"r²SCAN": [-2.3, -2.3, -1.9, 0.4, -0.4, 0.2], "HSE06": [-2.8, -2.8, -2.4, 0.4, -0.4, 0.2], "PBEsol": [-4.6, -4.6, -4.2, 0.4, -0.4, 0.3]}, "relaxation_volume_Å3": {"r²SCAN": -4.8, "HSE06": -5.9, "PBEsol": -10.4}, "relaxation_volume_with_the_Fermi_level_at_the_conduction_band_Å3": {"r²SCAN": -40.3, "HSE06": -43.4, "PBEsol": -44.6}}, "saddle": {"charge": -2, "net_spin_μB": 0, "structure_in_r²SCAN": {"point_group_within_0.04_Å": "1", "in_words": "One Sn has 4 As at 2.53 to 2.62 Å, and lies on a site of Ga, which in the perfect crystal has 4 neighbours at a mean 2.45 Å. One Ga lies between the sites, with 1 As at 2.36 Å and 2 As at 2.60 to 2.61 Å. A site of Ga, which in the perfect crystal has 4 neighbours at a mean 2.45 Å, is empty, with 3 As at 2.14 to 2.29 Å and 1 As at 3.21 Å from its middle. A site of Ga, which in the perfect crystal has 4 neighbours at a mean 2.45 Å, is empty, with 2 As at 2.16 to 2.22 Å and 2 As at 2.42 to 2.44 Å from its middle. The host's other largest moves are As by 0.77 Å and As by 0.31 Å.", "nearest_atoms_Å": ["Sn 1.14 -2.31 -0.97", "Ga -0.54 1.18 0.19", "As 2.34 -0.69 3.04", "As -0.89 -1.15 -0.01", "As -3.03 -0.67 -2.32", "As 2.31 1.93 0.41", "As -0.30 1.93 3.00", "As -0.23 2.03 -2.26", "As -2.98 2.03 0.47", "As 2.67 -3.79 0.52", "As 2.62 -0.79 -2.49", "As -0.37 -3.78 -2.54"]}, "Bader_charges_and_volumes_in_r²SCAN": "Sn +0.82 e and 24.3 Å³; Ga +0.77 e and 16.5 Å³", "elastic_dipole_eV": {"r²SCAN": [-3.1, 3.6, -3.9, 0.0, -1.5, 0.2], "HSE06": [-3.9, 2.8, -4.7, 0.0, -1.5, 0.1], "PBEsol": [-4.9, 0.7, -5.8, -0.1, -1.7, 0.0]}, "relaxation_volume_Å3": {"r²SCAN": -2.6, "HSE06": -4.2, "PBEsol": -7.7}, "relaxation_volume_with_the_Fermi_level_at_the_conduction_band_Å3": {"r²SCAN": -38.0, "HSE06": -41.7, "PBEsol": -42.0}}, "hop": {"largest_moves_between_its_ends": "Ga by (-2.7, 0.0, -2.7) Å", "barrier_eV": {"r²SCAN": 2.16, "HSE06": 2.17, "PBEsol": 1.91}, "migration_dipole_eV": {"r²SCAN": [-0.9, 5.7, -1.8, 0.0, -1.5, 0.2], "HSE06": [-1.2, 5.5, -2.0, 0.0, -1.5, 0.1], "PBEsol": [-0.4, 5.1, -1.3, -0.1, -1.7, 0.0]}, "migration_volume_Å3": {"r²SCAN": 2.2, "HSE06": 1.7, "PBEsol": 2.6}, "slopes_of_the_barrier": {"meV_per_%_of_biaxial_strain": {"(0 0 1)": {"r²SCAN": -63, "HSE06": -60, "PBEsol": -59}, "(0 1 0)": {"r²SCAN": 76, "HSE06": 79, "PBEsol": 63}, "(1 0 0)": {"r²SCAN": -48, "HSE06": -45, "PBEsol": -42}}, "meV_per_%_of_strain_under_uniaxial_stress": {"[1 1 0]": {"r²SCAN": -33, "HSE06": -30, "PBEsol": -29}, "[1 -1 0]": {"r²SCAN": -29, "HSE06": -29, "PBEsol": -29}, "[1 0 -1]": {"r²SCAN": 22, "HSE06": 23, "PBEsol": 14}, "[0 1 1], [0 1 -1]": {"r²SCAN": -23, "HSE06": -22, "PBEsol": -20}, "[1 0 1]": {"r²SCAN": 53, "HSE06": 54, "PBEsol": 48}}}, "classical_rates_with_an_assumed_prefactor_of_1e13_per_s": {"at_400_°C": {"log10_of_hops_per_s": {"r²SCAN": -3.2, "HSE06": -3.3, "PBEsol": -1.3}, "factor_at_1_GPa_of_pressure": {"r²SCAN": 0.79, "HSE06": 0.84, "PBEsol": 0.75}, "range_of_the_methods_in_decades": 1.9}}}, "agreement_of_the_methods": "Each of the defect's volumes and slopes has 3 methods. Of the 13 that aren't close to zero, they agree on every sign, and their range is a median 13% of the largest size.", "series_in_r²SCAN": {"hydrostatic_pressure": {"volume_change_%": [-1.5, 0.0, 1.5], "pressure_GPa": [1.13, 0.0, -1.05], "lowest_form": {"mean_distance_from_Sn_to_its_4_nearest_As_Å": [2.601, 2.611, 2.621], "mean_distance_from_an_empty_site_of_Ga_to_its_neighbours_Å": [2.141, 2.171, 2.202]}, "saddle": {"mean_distance_from_Sn_to_its_4_nearest_As_Å": [2.579, 2.59, 2.602], "mean_distance_from_an_empty_site_of_Ga_to_its_neighbours_less_any_that_has_left_its_site_Å": [2.375, 2.397, 2.418]}, "barrier_eV": [2.176, 2.161, 2.146]}, "biaxial_strain_on_(0 0 1)_unless_another_is_named": {"strain_%": [-2.0, -1.0, 0.0, 1.0, 2.0], "stress_GPa": [-2.68, -1.29, 0.0, 1.2, 2.31], "volume_change_per_unit_strain": 1.15, "lowest_form": {"plane": ["(0 0 1)", "(0 0 1)", null, "(0 1 0)", "(0 1 0)"], "mean_distance_from_Sn_to_its_4_nearest_As_Å": [2.599, 2.605, 2.611, 2.62, 2.629], "mean_distance_from_an_empty_site_of_Ga_to_its_neighbours_Å": [2.128, 2.149, 2.171, 2.196, 2.223]}, "saddle": {"plane": ["(0 1 0)", "(0 1 0)", null, "(0 0 1)", "(0 0 1)"], "mean_distance_from_Sn_to_its_4_nearest_As_Å": [2.572, 2.581, 2.59, 2.6, 2.61], "mean_distance_from_an_empty_site_of_Ga_to_its_neighbours_less_any_that_has_left_its_site_Å": [2.369, 2.382, 2.397, 2.415, 2.432]}, "barrier_eV": [2.023, 2.091, 2.161, 2.084, 1.982]}, "uniaxial_stress_along_[1 1 0]_unless_another_is_named": {"strain_%": [-1.0, 0.0, 1.0], "stress_GPa": [-1.26, 0.0, 1.19], "volume_change_per_unit_strain": 0.56, "lowest_form": {"direction": ["[1 -1 0]", null, "[1 0 -1]"], "mean_distance_from_Sn_to_its_4_nearest_As_Å": [2.609, 2.611, 2.616], "mean_distance_from_an_empty_site_of_Ga_to_its_neighbours_Å": [2.161, 2.171, 2.183]}, "saddle": {"direction": ["[1 0 1]", null, "[1 1 0]"], "mean_distance_from_Sn_to_its_4_nearest_As_Å": [2.585, 2.59, 2.595], "mean_distance_from_an_empty_site_of_Ga_to_its_neighbours_less_any_that_has_left_its_site_Å": [2.388, 2.397, 2.406]}, "barrier_eV": [2.112, 2.161, 2.128]}}, "run_times": ["r²SCAN relaxation and search for lower states of the perfect supercell, in the DFT code (256 atoms): 281 s on 32 vCPUs (AMD EPYC).", "r²SCAN relaxation and search for lower states, in the DFT code (255 atoms): 332 s on 32 vCPUs (Intel Xeon).", "r²SCAN relaxations and searches for lower states under strain of the perfect supercell, in the DFT code, 7 runs (256 atoms): 473 to 864 s each on 32 vCPUs (AMD EPYC, Intel Xeon).", "r²SCAN relaxations and searches for lower states under strain, in the DFT code (255 atoms): 1,964 s on 32 vCPUs (AMD EPYC).", "r²SCAN saddle search and search for lower states, in the DFT code (255 atoms): 1,594 s on 32 vCPUs (AMD EPYC).", "r²SCAN saddle searches and searches for lower states under strain, in the DFT code (255 atoms): 4,304 s on 32 vCPUs (Intel Xeon).", "HSE06 relaxation and search for lower states of the perfect supercell, in the DFT code (256 atoms): 90 s on one H200.", "HSE06 relaxation and search for lower states, in the DFT code (255 atoms): 83 s on one H200.", "HSE06 saddle search and search for lower states, in the DFT code (255 atoms): 98 s on one H200.", "PBEsol relaxation and search for lower states of the perfect supercell, in the DFT code (256 atoms): 171 s on 32 vCPUs (AMD EPYC).", "PBEsol relaxation and search for lower states, in the DFT code (255 atoms): 232 s on 32 vCPUs (Intel Xeon).", "PBEsol saddle search and search for lower states, in the DFT code (255 atoms): 351 s on 32 vCPUs (Intel Xeon)."]}